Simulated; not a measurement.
{"formula": "Cs2AgCrCl6", "space_group": "Fm-3m", "property": "magnetic ground state among collinear orders", "method": {"name": "r²SCAN+U+rVV10 (U = 1 eV on Cr)", "program": "dft", "known_error": "On oxides and halides with a U in our tests, it told rightly whether a magnet has a net moment or is an antiferromagnet in 158 of 184, missed measured ordered moments by 0.3 μB on average, and gave an order to 10 of 11 that really have none. Its competing phases and elements may have used any of our builds. Put on one zero, their energies agreed within 0.13 meV per atom in nine of ten, but about one magnetic run in fifty ended in another state."}, "notes": ["The moments are spins alone, and a site's is that within a sphere whose radius is about 0.4 of its atom's shortest bond.", "In our tests on five chlorides and bromides, the gap in r²SCAN with a U was up to 1.5 eV too narrow."], "caution": "Some of these results are doubtful; see the notes after them.", "structure": {"cell": {"a": 10.147}, "sites": [["Cs", "8c", 0.25, 0.25, 0.25], ["Ag", "4a", 0, 0, 0], ["Cr", "4b", 0.5, 0.5, 0.5], ["Cl", "24e", 0.2658, 0, 0]], "relaxed_in": "r²SCAN+U+rVV10 (U = 1 eV on Cr)", "starting_structure": "a calculated one from the Alexandria database"}, "values": {"magnetic_order": "antiferromagnetic", "kind_of_order_is_decided_in_this_method": true, "net_moment_μB_per_formula_unit": 0.0, "site_moments_μB": {"Cr": [2.8, -2.8]}, "list_of_orders": [{"order": "the ground state's order (spins opposed in 2/3 of the Cr–Cr pairs at 7.17 Å)", "energy_meV_per_magnetic_atom": -5.2}, {"order": "spins opposed in half of the Cr–Cr pairs at 7.17 Å", "energy_meV_per_magnetic_atom": -4.6}, {"order": "parallel spins", "energy_meV_per_magnetic_atom": 0}, {"order": "no moments", "energy_meV_per_magnetic_atom": 3626}]}, "ground_state": {"method": "r²SCAN+U+rVV10", "program": "dft", "energy_above_hull_meV_per_atom": 0}, "notes_on_the_results": {"notes": ["By their coarse meshes of k-points, the list's energies can be several meV off.", "Spins are opposed in 2/3 of the Cr–Cr pairs at 7.17 Å and in none at 10.15 Å. The spins form alternating (100) layers, 5.1 Å apart. With its spins parallel, the net moment is 3.00 μB per formula unit, which counts the spin outside the spheres too.", "This is the lowest state found from four collinear starts. The list's distances and energies, per Cr, are from rougher runs with fewer k-points, on the structure relaxed from parallel spins. With the full k-points, and relaxed only where that promised a gain, this state lies 5.1 meV per Cr below parallel spins. Relaxing this order promised next to no gain, so its structure is the one to which the parallel start relaxed. In the list, the state at +3626 is a metal."]}}